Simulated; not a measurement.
{"formula": "Pb2ZrTiO6", "space_group": "P4mm", "property": "band gap under pressure", "method": {"name": "r²SCAN, from cells of slightly less and more volume with the shape and atoms relaxed, at 0 K", "program": "dft", "known_error": "In our tests of r²SCAN on nine mostly stiff crystals without moments, the gap's dE/d ln V was on average 1.0 eV from the measured one and its dE/dP 7 meV per GPa, though a soft crystal's error per GPa can be many times that."}, "notes": ["The slopes leave out spin–orbit coupling, which can change them.", "The remaining notes are on the crystal's structure and ground state.", "The gap in r²SCAN is typically 20 to 30% too narrow, by our tests.", "With spin–orbit coupling a gap in r²SCAN is usually too narrow, so it needn't be nearer the real one than the gap without."], "caution": "Some of these results are doubtful; see the notes after them.", "values": {"gap_slope_with_pressure_meV_per_GPa": -0.2, "gap_slope_with_log_volume_eV": 0.01, "least_direct_gap_slope_with_log_volume_eV": null, "hydrostatic_bulk_modulus_GPa": 96.0}, "measured": ["Measured on PbZr0.5Ti0.5O3 (alloy): bulk modulus 76 GPa (ceramic, sample possibly porous)."], "structure": {"cell": {"a": 5.646, "c": 4.324}, "sites": [["Pb", "2c", 0.5, 0, 0], ["Zr", "1a", 0, 0, 0.4384], ["Ti", "1b", 0.5, 0.5, 0.4486], ["O", "1a", 0, 0, 0.8948], ["O", "1b", 0.5, 0.5, 0.8516], ["O", "4d", 0.2584, 0.2584, 0.3537]], "relaxed_in": "r²SCAN", "starting_structure": "a calculated one from the Materials Project"}, "ground_state": {"method": "r²SCAN", "program": "dft", "energy_above_hull_meV_per_atom": 21, "band_gap_eV": 2.8, "band_gap_with_spin_orbit_eV": 2.62, "magnetic_order": "none"}, "notes_on_the_results": {"notes": ["With 2% less and more volume (steps of 0.02 in ln V), and the shape and atoms relaxed, the pressure changes by +2.18 and −1.66 GPa, which is a bulk modulus of 96.0 GPa. Each 1% of volume changes a by 0.09% and c by 0.82%.", "The r²SCAN gap changes by +1 meV when squeezed and by +2 meV when stretched, so dE/d ln V is 0.01 eV and dE/dP is −0.2 meV per GPa. The two sides differ, so that slope is rough.", "The least direct gap changes by −79 meV when squeezed and by +18 meV when stretched. Those make no single slope. The squeezed side alone gives a dE/d ln V of 3.97 eV and the stretched side 0.92, and neither counts as a result.", "A slope of under 1 eV in the volume is within the method's error, so even its sign is unsure."]}, "run_times": {"this_property": ["r²SCAN relaxation in a fixed cell, 5 runs (10 atoms, 300 k-points): from 17 s to 37 s (both of those: 5 steps) on 4 vCPUs, summing to 2.2 min.", "r²SCAN relaxation in a fixed cell, 2 runs (10 atoms, 300 k-points): 6 s (3 steps) and 12 s (4 steps) on 16 vCPUs (AMD EPYC).", "r²SCAN single point with band energies, 3 runs (10 atoms, 72 k-points, bands at 59 k-points): 12 to 13 s each on 4 vCPUs (AMD EPYC), summing to 38 s.", "Together these used 16 vCPU-minutes."]}}